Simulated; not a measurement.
{"formula": "CdZnSeS", "space_group": "P3m1", "property": "refractive index and optical absorption", "method": {"name": "r²SCAN by independent particles, moved to HSE06's gap, without excitons, local fields, phonons or spin–orbit coupling", "program": "dft", "known_error": "In our tests on 54 crystals with direct gaps over 1.2 eV, it missed the refractive index measured below the gap by 3% on average, while Abbe numbers were about a quarter too high, and absorption near the edge was often only half the measured."}, "notes": ["The onsets share the error of HSE06's gap. In our tests on 150 semiconductors to which it gave 1 to 4 eV, HSE06 missed the measured gap by 0.3 eV on average, and was up to about 1 eV too narrow in ionic ones.", "The remaining notes are on the crystal's structure and ground state.", "The gap in r²SCAN is typically 20 to 30% too narrow, by our tests."], "caution": "Some of these results are doubtful; see the notes after them.", "structure": {"cell": {"a": 4.074, "c": 6.691}, "sites": [["Cd", "1a", 0, 0, 0], ["Zn", "1b", "1/3", "2/3", 0.4852], ["Se", "1a", 0, 0, 0.6043], ["S", "1b", "1/3", "2/3", 0.1374]], "relaxed_in": "r²SCAN", "starting_structure": "a calculated one from the Open Quantum Materials Database"}, "values": {"refractive_index_at_long_wavelengths": 2.37, "electronic_permittivity": 5.61, "refractive_index_at_589_nm": 2.56, "refractive_index_at_589_nm_by_polarisation": {"across c": 2.55, "along c": 2.56}, "birefringence_at_long_wavelengths": 0.025, "birefringence_at_589_nm": 0.012, "abbe_number": null, "onset_of_direct_absorption_at_1_per_μm_eV": 2.28, "onset_above_band_gap_eV": 0.04, "onset_of_direct_absorption_at_10_per_μm_eV": 3.61, "direct_absorption_at_589_nm_per_μm": 0, "efficiency_of_an_ideal_solar_cell_0.5_μm_thick_by_direct_absorption_percent": 16.2}, "ground_state": {"method": "r²SCAN", "program": "dft", "energy_above_hull_meV_per_atom": 41, "magnetic_order": "none"}, "notes_on_the_results": {"notes": ["Every transition is moved up by 0.54 eV, which makes the least direct gap 2.24 eV, as in HSE06. That is also its band gap.", "The transition across r²SCAN's least direct gap, at Γ, is allowed: its Kane energy 2|p|²/m is 6.69 eV, as a mean over polarisations (10 across c and 0.00 along c). That is summed over the 2 transitions within about 0.03 eV of the lowest. Another strong transition lies only 0.15 eV higher, and isn't counted.", "Some polarisation reaches 1 per μm at 2.26 eV, and at 2.40 eV all of them do, a spread of 0.14 eV. By axis, it is first reached at 2.26 eV across c and 2.40 eV along c.", "Up to 9 eV, the mean ε₂, smoothed, has peaks of 8.8 at 5.7 eV, 7.6 at 6.4 eV and 8.3 at 7.6 eV.", "The mean index rises by 0.1562 from 656 to 486 nm, for an Abbe number of 10.0, which doesn't count, since the crystal absorbs at or near those wavelengths.", "Sunlight (AM1.5G) offers 9.9 mA/cm² above the band gap of 2.24 eV, of which a film 500 nm thick on a mirror, with no reflection at its front, absorbs 9.1. With only the radiative loss of a perfect absorber with that gap, a film's efficiency would be 16.2%.", "Spin–orbit coupling, which is left out, narrows the band gap by 0.08 eV, and may move the onsets by as much."]}, "run_times": {"this_property": ["HSE06 single point (4 atoms, 144 k-points): 10 s on 16 vCPUs (AMD EPYC).", "r²SCAN single point with independent-particle optics, 2 runs (4 atoms, 240 k-points): 8 s (1 k-point for the optics, 8 empty bands) and 82 s (19 empty bands) on 4 vCPUs (AMD EPYC).", "Together these used 8.7 vCPU-minutes."]}}